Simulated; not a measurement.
{"fragment": "CH2OH", "formula": "CH3O", "face": "tetragonal MoSi₂(110)", "about": "Part of a network of reactions for the thermal atomic layer deposition of MoSi2 on itself. The slab was cut from the crystal at rev-vdW-DF2's lattice (a = 3.215, c = 7.867 Å), and is 6.8 Å thick, with its lowest 50% of atoms held and Mo and Si outermost. In rev-vdW-DF2 its surface energy is 8% above that of the lowest face that was tried, (112), at chemical potentials midway between those of the film's equilibria with its two neighbouring solids. In rev-vdW-DF2's tests of this slab with Cl, CO and an adatom, a finer k-mesh than the energies' moved an energy of adsorption by up to 0.005 eV (0.2%), a wider cell (where the site was the same) by 0.007 eV (0.3%), and more held layers by 0.04 eV (2.1%), where the percentages are of those energies' mean size. The film is taken to be this form of the crystal, though it may grow in another, or be amorphous.", "method": "Plane-wave PAW DFT. rev-vdW-DF2 made the structures and vibrations, from starts that learned potentials proposed, and r²SCAN+rVV10, optB88-vdW and RPBE are single points on those structures. optB88-vdW is close kin to rev-vdW-DF2, so their agreement shows little, and RPBE has no dispersion, so it binds large fragments too weakly. A star marks what is adsorbed. Each fragment is alone in its cell on a clean face, where a film that grows is crowded and rough. Energies are electronic, with no zero-point energy unless they say so. The slab is Mo28Si56, with its lowest 42 atoms held, in a cell of 1.25 nm² by 22.5 Å, with a dipole correction. Its k-mesh is 2×2 shifted for structures and 3×3 for energies, which are extrapolated from a Gaussian smearing of 0.2 eV. Each energy had a search for lower electronic states. rev-vdW-DF2's also tested for a magnet, and the other methods have spin only where it found one. Free molecules and solids were relaxed in rev-vdW-DF2 too, in cells and meshes of their own, and each method has one cutoff for them and the slab. Atoms count as bonded within 1.22 times the sum of their covalent radii plus 0.1 Å, and hollows of different stacking aren't told apart. Wavenumbers are with the slab held still, so by the reduced mass the stretch of a bond to one of its atoms is too low, by up to about half where that atom is much the lighter.", "search": "The learned potential PET-MAD relaxed 40 starts, which were made by docking it at random sites. It then tried 16 changes to the lowest. Another learned potential relaxed 96 more starts. DFT relaxed 5 of the proposed structures.", "known_errors": ["Against 9 binding energies of H, O and small molecules on Ru, Rh and Ir, derived from measurements, the mean absolute error was 0.33 eV (29% of the mean size) in rev-vdW-DF2, 0.49 (43%) in r²SCAN+rVV10, 0.33 (29%) in optB88-vdW and 0.29 (25%) in RPBE. In rev-vdW-DF2, all of them were too strong. RPBE's error is mostly that of NH₃ and two alkanes, which it binds too weakly or not at all. In rev-vdW-DF2, 7 differences between them of over 0.2 eV (0.61 on average) were 25% off, and 100% had the right sign. So rev-vdW-DF2 missed our pass mark (0.2 eV and 25%, with differences under 50% off and 85% right in sign). Trends between faces are barely tested. No measured case had a halogen, a precursor or a large ligand, or was on Mo or a compound.", "A random 75 early fragments were searched again, about three times as hard and from another seed. In rev-vdW-DF2 that found a state over 0.1 eV lower (3% of a mean formation energy) in 6 of them, by at most 0.8 eV. The larger ones among them had had about 50 to 65 starts on PET-MAD, where later ones have 112."], "formation_energy_eV": {"reaction": "CH4(g) + H2O(g) → CH2OH* + 1.5 H2(g)", "rev-vdW-DF2": 1.01, "r²SCAN+rVV10": 1.14, "optB88-vdW": 0.93, "RPBE": 1.76, "range": "0.83 eV, 69% of their mean size (0.21 eV without RPBE)", "signs": "agree"}, "in_rev-vdW-DF2": {"bonded": "C to 1 Si; O to 1 Mo", "bonds_to_the_slab_Å": {"C1–Si(s)": [1.97], "O4–Mo(s)": [2.32]}, "own_bonds_Å": {"C1–H2": 1.1, "C1–H3": 1.1, "C1–O4": 1.48, "O4–H5": 0.98}, "bader_charge_e": -0.64, "bader_charges_e": {"C1": -0.18, "H2": 0.03, "H3": 0.01, "O4": -1.06, "H5": 0.56}, "work_function_eV": {"clean": 4.45, "with_it": 4.15}, "d_band_centre_of_the_bonded_atoms_when_clean_eV": -0.11, "largest_move_of_a_slab_atom_Å": 0.44, "poses_and_their_eV_above_it_on_the_structures_mesh": [["C to 1 Si; O to 1 Mo", 0.0], ["C to 1 Si; O to 1 Mo", 0.05], ["C to 1 Mo; O to 1 Mo", 0.25]], "structure_Å": "C1 0.00 0.00 2.27; H2 -0.06 -1.00 2.72; H3 0.57 0.66 2.94; O4 -1.40 0.48 2.20; H5 -1.41 1.43 2.43; Si(s) 0.69 -0.12 0.43; Mo(s) -1.98 0.41 -0.05"}, "run_times": ["a search for a fragment's poses with the learned potential PET-MAD (89 atoms): 186 s on 16 vCPUs (AMD EPYC).", "relaxations with a learned potential, and not DFT (89 atoms): 17 s on one shared H100.", "rev-vdW-DF2 relaxation of a slab, 6 runs (84 to 89 atoms): 23 to 229 s each on 16 vCPUs (AMD EPYC, Intel Xeon).", "rev-vdW-DF2 single point on a slab, with a search for lower electronic states, 3 runs (84 to 89 atoms): 35 to 324 s each on 16 vCPUs (AMD EPYC, Intel Xeon).", "r²SCAN+rVV10 single point on a slab, with a search for lower electronic states, 2 runs (84 to 89 atoms): 155 to 251 s each on 16 vCPUs (Intel Xeon).", "optB88-vdW single point on a slab, with a search for lower electronic states, 2 runs (84 to 89 atoms): 63 to 142 s each on 16 vCPUs (Intel Xeon).", "RPBE single point on a slab, with a search for lower electronic states, 2 runs (84 to 89 atoms): 101 to 184 s each on 16 vCPUs (Intel Xeon).", "rev-vdW-DF2 force constants of an adsorbate by finite differences in the DFT code (89 atoms): 370 s on 16 vCPUs (Intel Xeon)."]}